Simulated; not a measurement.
{"formula": "Ba3In2PaO9", "space_group": "P-3m1", "property": "electric field gradients and quadrupole couplings", "method": {"name": "r²SCAN", "program": "dft", "known_error": "In our tests on 74 crystals, none a known magnet or with a U, 83 quadrupole couplings lay typically 10% from the measured ones, but small ones can be far off, and in four salts with nearly degenerate d orbitals Fe's Mössbauer splittings were mostly 1.6 to 3 times too large."}, "notes": ["The gradients are for atoms at rest. Vzz is the tensor's principal value of largest size. A coupling is the size of eQVzz/h, for the isotope's tabulated quadrupole moment Q (Stone, IAEA, INDC(NDS)-0833, 2021). A site's number counts its element's sites in the structure's order.", "Spin–orbit coupling is left out, which can move the gradients at and beside In and Pa. In our tests it moved some heavy elements' by next to nothing, and Bi's in Bi₂Se₃ by over half.", "The gradients are those of the magnetic state, whose order, uneven filling of the orbitals or slight distortion can give a site a gradient or an asymmetry that the structure's symmetry forbids. Where it makes a site's atoms differ, the largest is given. An NQR line leaves out the hyperfine field of that order, which would split it.", "The remaining notes are on the crystal's structure and ground state.", "Few compounds of Pa have been made, so a missing competing phase is likelier than usual.", "Without a U, r²SCAN can turn an insulating oxide or halide with moments into a metal.", "r²SCAN can give a metal moments that are too large, or that the real one lacks, and can choose the wrong order."], "caution": "Some of these results are doubtful; see the notes after them.", "structure": {"cell": {"a": 6.032, "c": 7.481}, "sites": [["Ba", "1a", 0, 0, 0], ["Ba", "2d", "1/3", "2/3", 0.3069], ["In", "2d", "1/3", "2/3", 0.8351], ["Pa", "1b", 0, 0, 0.5], ["O", "3e", 0.5, 0, 0], ["O", "6i", 0.166, 0.834, 0.6685]], "relaxed_in": "r²SCAN", "starting_structure": "a calculated one from the Alexandria database"}, "values": {"sites": {"Ba1": {"Vzz_1e21_V_per_m2": 3.62, "asymmetry": 0.0, "isotope": "137Ba", "quadrupole_coupling_size_MHz": 20.7, "highest_NQR_line_MHz": 10.3}, "Ba2": {"Vzz_1e21_V_per_m2": -1.0, "asymmetry": 0.0, "isotope": "137Ba", "quadrupole_coupling_size_MHz": 5.73, "highest_NQR_line_MHz": 2.86}, "In": {"Vzz_1e21_V_per_m2": -0.22, "asymmetry": 0.0, "Vzz_axis": "along c", "isotope": "115In", "quadrupole_coupling_size_MHz": 4.1, "highest_NQR_line_MHz": 0.683}, "Pa": {"Vzz_1e21_V_per_m2": null}, "O1": {"Vzz_1e21_V_per_m2": 10.6, "asymmetry": 0.01, "isotope": "17O", "quadrupole_coupling_size_MHz": 6.56, "highest_NQR_line_MHz": 1.97}, "O2": {"Vzz_1e21_V_per_m2": 3.52, "asymmetry": 0.06, "isotope": "17O", "quadrupole_coupling_size_MHz": 2.18, "highest_NQR_line_MHz": 0.652}}}, "ground_state": {"method": "r²SCAN", "program": "dft", "energy_above_hull_meV_per_atom": 44, "magnetic_order": "ferromagnetic", "kind_of_order_is_decided_in_this_method": false}, "notes_on_the_results": {"notes": ["In 10²¹ V/m², Vzz comes out as −9.29 (asymmetry 0.00) at Pa. That isn't given as a value, since the f shell may be partly filled, and this calculation can't be relied on for which of its orbitals are filled.", "By Löwdin's projections, In's p orbital along the axis of Vzz holds 0.43 electrons, and the two across it 0.43 each on average. These counts move charge from anions to cations, so they compare only between sites with like neighbours, and to about 0.03 electron. In our tests an imbalance of under 0.2 electron followed the gradient poorly.", "At Ba1, Ba2, O1 and O2, a coarser mesh of k-points may change the gradient by up to a quarter, or by 0.04 × 10²¹ V/m² where it is small.", "The remaining notes are on the crystal's structure and ground state.", "The magnetic order is undecided, since the lowest states are too close to rank with confidence.", "The ground state's Fermi level lies about 0.3 eV below a gap of about 3.3 eV, with 1 hole between them for every 15 atoms.", "Spin–orbit coupling takes the ground state's density of states at the Fermi level from 0.33 to 0.50 per eV per atom.", "Spin–orbit coupling takes the ground state's largest spin moment from 0.18 to 0.08 μB."]}, "run_times": {"this_property": ["r²SCAN single point with electric field gradients, 2 runs (15 atoms, spin-polarised): 30 s (448 k-points) and 94 s (972 k-points) on 16 vCPUs.", "r²SCAN single point (15 atoms, 486 k-points, spin-polarised): 74 s on 16 vCPUs (Intel Xeon).", "Together these used 53 vCPU-minutes."]}}